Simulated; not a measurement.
{"formula": "Mg3PdGa12", "space_group": "P4/mmm", "property": "orbital make-up of the electronic states", "method": {"name": "r²SCAN, with Löwdin's projections of the states", "program": "our DFT code", "known_error": "In our tests on 61 crystals, our DFT code and VASP agreed within 0.05 eV on a centre and 1 point on a share nine times in ten, but another choice of orbitals often changes a share by 10 to 60% of itself, and typically moves a centre by 0.1 eV, or by 0.3 for an early metal's d and 0.7 for a metal's p."}, "notes": ["Our DFT code projects the states on free atoms' orbitals, made orthogonal by Löwdin's method, and our own script averages over energy, so counts and shares are approximate.", "A shell's centre is the mean energy of the middle 80% of its filled states, over all its element's atoms, and its marks are the means around their 10% and 90% points. Its count includes its share of the bonds, so a formally empty shell has one too.", "Energies are from the Fermi level, and states are counted down to −12 eV, or −17 for Ga 4s and Ga 4p. A shell may have gaps between its marks, so its centre is a mean and needn't be a level. Weight in a distant band can pull a mark far out, and the centre too.", "Densities of states are of both spins, and are converged to about 5%, except beside narrow peaks and in dips. Those at the Fermi level are averaged over about 0.1 eV, so beside a steep edge they take in its tail.", "The rest of the states lies in shells that aren't named, such as most elements' outer s, or in no orbital, as between the atoms. Most metals' empty p shells aren't projected on, so their neighbours' counts and shares take in part of that weight."], "structure": {"cell": {"a": 4.109, "c": 16.421}, "sites": [["Mg", "1a", 0, 0, 0], ["Mg", "2g", 0, 0, 0.2556], ["Pd", "1b", 0, 0, 0.5], ["Ga", "1c", 0.5, 0.5, 0], ["Ga", "1d", 0.5, 0.5, 0.5], ["Ga", "2h", 0.5, 0.5, 0.2565], ["Ga", "4i", 0, 0.5, 0.1275], ["Ga", "4i", 0, 0.5, 0.3857]], "relaxed_in": "r²SCAN", "starting_structure": "a calculated one from the Alexandria database"}, "values": {"filled_shells": {"Pd 4d": {"electrons_per_atom": 9.3, "centre_eV": -3.42, "lower_mark_eV": -5.3, "upper_mark_eV": -1.7}, "Ga 4s": {"electrons_per_atom": 1.3, "centre_eV": -5.73, "lower_mark_eV": -10.0, "upper_mark_eV": -1.0}, "Ga 4p": {"electrons_per_atom": 2.1, "centre_eV": -4.11, "lower_mark_eV": -8.9, "upper_mark_eV": -0.8}}, "states_at_the_fermi_level_per_eV_per_atom": 0.38, "mean_states_per_eV_per_atom_in_ranges_from_the_fermi_level": {"−1.5 to 0 eV": 0.34, "−0.3 to 0 eV": 0.34, "0 to 0.3 eV": 0.36, "0 to 1.5 eV": 0.36}, "shares_at_the_fermi_level_percent": {"Ga 4p": 59, "Ga 4s": 27, "Pd 4d": 5, "the rest": 9}, "states_at_the_fermi_level_per_eV_per_atom_of_its_element": {"Pd 4d": 0.29, "Ga 4s": 0.14, "Ga 4p": 0.3}}, "ground_state": {"method": "r²SCAN", "program": "our DFT code", "energy_above_hull_meV_per_atom": 113, "magnetic_order": "none"}, "notes_on_the_results": {"notes": ["Within 1.5 eV of the Fermi level the density of states, per eV and atom and averaged over about 0.1 eV, is highest (0.40) at +1.15 eV. Within 1.5 eV of the Fermi level it is lowest (0.29) at +0.35 eV."]}, "run_times": {"this_property": ["Our DFT code, r²SCAN single point with density of states (16 atoms, 243 k-points, 1,024-point k-mesh for the density of states): 35 s on 16 vCPUs (Intel Xeon)."]}}